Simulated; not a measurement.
{"formula": "CuWO4", "space_group": "P2/c", "property": "orbital make-up of the electronic states", "method": {"name": "r²SCAN, with Löwdin's projections of the states", "program": "our DFT code", "known_error": "In our tests on 61 crystals, our DFT code and VASP agreed within 0.05 eV on a centre and 1 point on a share nine times in ten, but another choice of orbitals often changes a share by 10 to 60% of itself, and typically moves a centre by 0.1 eV, or by 0.3 for an early metal's d and 0.7 for a metal's p."}, "notes": ["Our DFT code projects the states on free atoms' orbitals, made orthogonal by Löwdin's method, and our own script averages over energy, so counts and shares are approximate.", "A shell's centre is the mean energy of the middle 80% of its filled states, over all its element's atoms, and its marks are the means around their 10% and 90% points. Its count includes its share of the bonds, so a formally empty shell has one too.", "What a shell has below the lowest energy that is counted, as in the 2s bands of N, O and F, is left out, so its count can be short.", "Energies are from the valence-band top, and states are counted down to −12 eV. A shell may have gaps between its marks, so its centre is a mean and needn't be a level. Weight in a distant band can pull a mark far out, and the centre too.", "The shares of the highest filled and the lowest empty state are means over any states that are degenerate with them. Those within 0.3 eV can differ, since a flatter band nearby can outweigh that state.", "The rest of the states lies in shells that aren't named, such as most elements' outer s, or in no orbital, as between the atoms. Most metals' empty p shells aren't projected on, so their neighbours' counts and shares take in part of that weight.", "These states are calculated without spin–orbit coupling, which would split W 5d.", "The remaining notes are on the crystal's structure and ground state.", "r²SCAN can choose the wrong magnetic order, or give one to a crystal that really has none."], "caution": "The crystal's structure or ground state is in some doubt; see the notes after the results.", "structure": {"cell": {"a": 4.681, "b": 5.512, "c": 5.071, "beta": 95.15}, "sites": [["Cu", "2e", 0, 0.1639, 0.25], ["W", "2f", 0.5, 0.6854, 0.25], ["O", "4g", 0.2492, 0.1091, 0.8701], ["O", "4g", 0.2802, 0.3923, 0.4213]], "relaxed_in": "r²SCAN", "starting_structure": "a calculated one from the Materials Project"}, "values": {"filled_shells": {"Cu 3d": {"electrons_per_atom": 9.2, "centre_eV": -2.18, "lower_mark_eV": -4.9, "upper_mark_eV": -0.7}, "W 5d": {"electrons_per_atom": 3.1, "centre_eV": -5.07, "lower_mark_eV": -6.7, "upper_mark_eV": -2.2}, "O 2p": {"electrons_per_atom": 4.9, "centre_eV": -3.66, "lower_mark_eV": -6.3, "upper_mark_eV": -1.2}}, "shares_within_0.3_eV_of_the_valence_band_top_percent": {"Cu 3d": 61, "O 2p": 32, "W 5d": 2, "the rest": 4}, "shares_within_0.3_eV_of_the_conduction_band_bottom_percent": {"Cu 3d": 59, "O 2p": 24, "W 5d": 11, "the rest": 6}, "shares_of_the_highest_filled_state_percent": {"Cu 3d": 59, "O 2p": 37, "W 5d": 1, "the rest": 4}, "shares_of_the_lowest_empty_state_percent": {"Cu 3d": 59, "O 2p": 20, "W 5d": 14, "the rest": 7}}, "ground_state": {"method": "r²SCAN", "program": "our DFT code", "energy_above_hull_meV_per_atom": 16, "magnetic_order": "antiferromagnetic"}, "notes_on_the_results": {"notes": ["The remaining notes are on the crystal's structure and ground state.", "Another structure of this formula, a measured one (COD 2101692) in space group P-1, lies 11 meV per atom below the crystal.", "Without a U, the gap in r²SCAN of a compound with moments on an open d shell can be several times too narrow."]}, "run_times": {"this_property": ["Our DFT code, r²SCAN single point with density of states (24 atoms, 126 k-points, 660-point k-mesh for the density of states, spin-polarised): 93 s on 16 vCPUs (AMD EPYC)."]}}